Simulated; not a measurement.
{"formula": "KCuZnF6", "space_group": "Imma", "property": "effective masses", "method": {"name": "r²SCAN without spin–orbit coupling or phonons, as the bare bands' conductivity masses, averaged over each edge's carriers at 300 K", "program": "The DFT code and BoltzTraP2 26.3.1"}, "notes": ["A carrier's mass is the harmonic mean over directions.", "The distance to the next band is the least at one k-point, among the states within 0.1 eV of the edge.", "The moments are held in their order, which a real crystal may have lost at 300 K. Another order, even of nearly the same energy, can halve or double a heavy mass.", "The remaining notes are on the crystal's structure and ground state.", "r²SCAN can choose the wrong magnetic order, or give one to a crystal that really has none."], "caution": "Some of these results are doubtful; see the notes after them.", "structure": {"cell": {"a": 7.066, "b": 7.193, "c": 10.226}, "sites": [["K", "4e", 0, 0.25, 0.603], ["Cu", "4a", 0, 0, 0], ["Zn", "4c", 0.25, 0.25, 0.25], ["F", "4e", 0, 0.25, 0.3327], ["F", "4e", 0, 0.25, 0.9453], ["F", "16j", 0.1922, 0.0405, 0.1236]], "relaxed_in": "r²SCAN", "starting_structure": "a calculated one from the Alexandria database"}, "values": {"electron_mass_mₑ": 3.4, "electron_masses_by_direction_mₑ": {"along b": 1.7, "along c": 6.1, "along a": 7.8}, "electron_density_of_states_mass_mₑ": 3.5, "effective_density_of_conduction_states_at_300_K_per_cm3": 1.6e+20, "distance_to_the_next_conduction_band_of_its_spin_eV": 0.0, "hole_mass_mₑ": 2.4, "hole_masses_by_direction_mₑ": {"along a": 1.1, "along c": 4.1, "along b": 8.5}, "hole_density_of_states_mass_mₑ": 2.9, "effective_density_of_valence_states_at_300_K_per_cm3": 1.3e+20, "distance_to_the_next_valence_band_of_its_spin_eV": 0.0}, "ground_state": {"method": "r²SCAN", "program": "dft", "energy_above_hull_meV_per_atom": 9, "magnetic_order": "antiferromagnetic"}, "notes_on_the_results": {"notes": ["The gap of these bands, 0.91 eV, is well under HSE06's, 2.71, but HSE06 can overstate the gaps of such compounds, so either may be the nearer.", "The magnetic cell is twice as large as the crystal's primitive cell. That folds the bands, so the next band can be the same one, brought from another wavevector.", "The remaining notes are on the crystal's structure and ground state.", "Without a U, the gap in r²SCAN of a compound with moments on an open d shell can be several times too narrow."], "on_the_method": {"known_error": "We have no test on magnets or on bands as narrow as its electrons', whose masses depend strongly on the functional, and whose real carriers often hop as small polarons."}}, "run_times": {"this_property": ["r²SCAN single point with band energies, 9 runs (36 atoms, 72 k-points, spin-polarised): from 13 s (bands at 9 k-points) to 2.7 min (bands at 160 k-points) on 16 vCPUs, summing to 13 min.", "BoltzTraP2, band interpolation and Boltzmann transport (36 atoms, 14 bands, 404 irreducible k-points): 13 s on 4 vCPUs (AMD EPYC).", "Together these used 3.4 vCPU-hours."]}}